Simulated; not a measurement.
{"formula": "C22H24CuN4O4", "space_group": "P-1", "property": "orbital make-up of the electronic states", "method": {"name": "r²SCAN+rVV10, with Löwdin's projections of the states", "program": "our DFT code", "known_error": "In our tests on 61 crystals, our DFT code and VASP agreed within 0.05 eV on a centre and 1 point on a share nine times in ten, but another choice of orbitals often changes a share by 10 to 60% of itself, and typically moves a centre by 0.1 eV, or by 0.3 for an early metal's d and 0.7 for a metal's p."}, "notes": ["Our DFT code projects the states on free atoms' orbitals, made orthogonal by Löwdin's method, and our own script averages over energy, so counts and shares are approximate.", "A shell's centre is the mean energy of the middle 80% of its filled states, over all its element's atoms, and its marks are the means around their 10% and 90% points. Its count includes its share of the bonds, so a formally empty shell has one too.", "Energies are from the valence-band top, and states are counted down to −12 eV. A shell may have gaps between its marks, so its centre is a mean and needn't be a level. Weight in a distant band can pull a mark far out, and the centre too.", "The shares of the highest filled and the lowest empty state are means over any states that are degenerate with them. Those within 0.3 eV can differ, since a flatter band nearby can outweigh that state.", "The rest of the states lies in shells that aren't named, such as most elements' outer s, or in no orbital, as between the atoms. Most metals' empty p shells aren't projected on, so their neighbours' counts and shares take in part of that weight.", "The remaining notes are on the crystal's structure and ground state.", "r²SCAN binds monovalent Cu in oxides too weakly against divalent Cu and the metal, by about 0.1 eV for each Cu atom in our test against measurement. So it makes Cu₂O unstable against CuO and Cu, though the real one is stable.", "Without a U, the gap in r²SCAN+rVV10 of a compound with moments on an open d shell can be several times too narrow.", "r²SCAN+rVV10 can choose the wrong magnetic order, or give one to a crystal that really has none."], "caution": "Some of these results are doubtful; see the notes after them.", "structure": {"cell": {"a": 7.261, "b": 8.252, "c": 8.762, "alpha": 81.04, "beta": 84.85, "gamma": 73.98}, "sites": [["N", "2i", 0.2646, 0.86, 0.992], ["N", "2i", 0.4297, 0.2354, 0.9509], ["H", "2i", 0.0639, 0.7452, 0.4919], ["H", "2i", 0.1125, 0.3568, 0.539], ["H", "2i", 0.1367, 0.7337, 0.7468], ["H", "2i", 0.1794, -0.0145, 0.4884], ["H", "2i", 0.1672, 0.4782, 0.1281], ["H", "2i", 0.2346, 0.1491, 0.3541], ["H", "2i", 0.2917, 0.5791, 0.3385], ["H", "2i", 0.3052, 0.2514, 0.8947], ["H", "2i", 0.3674, 0.5196, 0.6021], ["H", "2i", 0.3681, 0.9359, 0.1814], ["H", "2i", 0.4153, 0.0069, 0.6653], ["H", "2i", 0.4661, 0.1803, 0.5397], ["Cu", "1a", 0, 0, 0], ["C", "2i", 0.0555, 0.1803, 0.7299], ["C", "2i", 0.0752, 0.2355, 0.5573], ["C", "2i", 0.2263, 0.102, 0.4778], ["C", "2i", 0.287, 0.6897, 0.7718], ["C", "2i", 0.3164, 0.4289, 0.1568], ["C", "2i", 0.3575, 0.7493, 0.8888], ["C", "2i", 0.388, 0.4851, 0.2741], ["C", "2i", 0.3964, 0.8631, 0.0857], ["C", "2i", 0.4173, 0.5721, 0.6916], ["C", "2i", 0.4235, 0.062, 0.5432], ["C", "2i", 0.4478, 0.3112, 0.0759], ["O", "2i", 0.0007, 0.045, 0.7712], ["O", "2i", 0.0938, 0.2643, 0.8243]], "relaxed_in": "r²SCAN+rVV10", "starting_structure": "a measured one from the Crystallography Open Database"}, "values": {"filled_shells": {"N 2p": {"electrons_per_atom": 3.7, "centre_eV": -6.04, "lower_mark_eV": -11.0, "upper_mark_eV": -2.0}, "H 1s": {"electrons_per_atom": 0.7, "centre_eV": -5.91, "lower_mark_eV": -10.3, "upper_mark_eV": -3.0}, "Cu 3d": {"electrons_per_atom": 9.3, "centre_eV": -2.2, "lower_mark_eV": -4.6, "upper_mark_eV": -0.9}, "C 2p": {"electrons_per_atom": 2.7, "centre_eV": -5.23, "lower_mark_eV": -9.6, "upper_mark_eV": -1.6}, "O 2p": {"electrons_per_atom": 4.7, "centre_eV": -3.7, "lower_mark_eV": -7.5, "upper_mark_eV": -1.0}}, "shares_within_0.3_eV_of_the_valence_band_top_percent": {"O 2p": 34, "Cu 3d": 33, "N 2p": 16, "C 2p": 6, "H 1s": 1, "the rest": 9}, "shares_within_0.3_eV_of_the_conduction_band_bottom_percent": {"Cu 3d": 58, "O 2p": 20, "N 2p": 10, "C 2p": 3, "H 1s": 1, "the rest": 8}, "shares_of_the_highest_filled_state_percent": {"O 2p": 35, "Cu 3d": 32, "N 2p": 16, "C 2p": 7, "H 1s": 1, "the rest": 9}, "shares_of_the_lowest_empty_state_percent": {"Cu 3d": 58, "O 2p": 19, "N 2p": 10, "C 2p": 3, "H 1s": 1, "the rest": 9}, "other_spins_edge_below_the_valence_band_top_eV": 0.48, "other_spins_edge_above_the_conduction_band_bottom_eV": 1.41, "top_and_bottom_have_opposite_spins": true}, "ground_state": {"method": "r²SCAN+rVV10", "program": "our DFT code", "energy_above_hull_meV_per_atom": 148, "magnetic_order": "ferromagnetic", "kind_of_order_is_decided_in_this_method": false}, "notes_on_the_results": {"notes": ["What a shell has below the lowest energy that is counted, as in the 2s bands of N, O and F, is left out, so its count can be short. That limit may run through a band here, so the marks and centres of N 2p and H 1s may depend on it.", "The remaining notes are on the crystal's structure and ground state.", "Its volume ends 6% smaller than in the measured structure from which it began. The calculation leaves out thermal and zero-point expansion.", "The magnetic order is undecided, since the lowest states are too close to rank with confidence. The spins lie 7.3 Å or more apart and hardly couple, so they would be paramagnetic at all but the lowest temperatures."]}, "run_times": {"this_property": ["Our DFT code, r²SCAN+rVV10 single point with density of states (55 atoms, 48 k-points, 392-point k-mesh for the density of states, spin-polarised): 4.2 min on 16 vCPUs (AMD EPYC)."]}}